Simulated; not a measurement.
{"formula": "Ba6SbB3S12", "space_group": "P2_1/c", "property": "the gap and the moments in HISS, a hybrid with two range separations", "method": {"name": "a middle-range hybrid, starting from the crystal as relaxed in r²SCAN+rVV10", "program": "dft", "run_in": "HISS", "in_general": "HISS has exact exchange only at middle range (Lucero et al., 2012). Spin–orbit coupling and zero-point motion are left out. Allowing for those, in our tests it usually beat HSE06 in main-group semiconductors above 1.5 eV (tetrahedral ones mostly within 0.3), copper and silver halides, and wide-gap ionic crystals, though there it stays too narrow. Narrower gaps were too wide, and transition-metal oxides' by up to 3 eV. The DFT code gives the levels and the moments, and our own scripts find the band edges among them.", "caveats": ["The authors of HISS fitted its three parameters partly to the band gaps of a small set of solids, and this crystal may have been among them."]}, "notes": ["The DFT code calculated the crystal as relaxed in r²SCAN+rVV10, with no atom moved, in HISS, which has exact exchange only at middle range, on PBE: at most 36%, where two electrons are 0.8 Å apart, and none where they meet or are far apart."], "structure": {"cell": {"a": 12.895, "b": 21.103, "c": 8.396, "beta": 101.65}, "sites": [["Ba", "4e", 0.0121, 0.1588, 0.3728], ["Ba", "4e", 0.1091, 0.6316, 0.658], ["Ba", "4e", 0.2642, 0.0825, 0.0585], ["Ba", "4e", 0.2694, 0.0129, 0.5495], ["Ba", "4e", 0.3678, 0.6376, 0.4047], ["Ba", "4e", 0.485, 0.6669, 0.9702], ["Sb", "4e", 0.2607, 0.248, 0.2368], ["B", "4e", 0.0568, 0.0056, 0.7688], ["B", "4e", 0.2357, 0.7201, 0.0274], ["B", "4e", 0.471, 0.5315, 0.7335], ["S", "4e", 0.0784, 0.0194, 0.2382], ["S", "4e", 0.0922, 0.0849, 0.71], ["S", "4e", 0.1119, 0.2046, 0.0369], ["S", "4e", 0.1317, 0.7384, 0.3929], ["S", "4e", 0.1654, 0.5483, 0.3458], ["S", "4e", 0.2301, 0.6343, 0.0315], ["S", "4e", 0.2636, 0.1536, 0.4172], ["S", "4e", 0.3359, 0.5566, 0.7295], ["S", "4e", 0.3447, 0.7397, 0.6598], ["S", "4e", 0.4096, 0.2062, 0.1272], ["S", "4e", 0.4344, 0.4113, 0.315], ["S", "4e", 0.4939, 0.5493, 0.2042]], "relaxed_in": "r²SCAN+rVV10", "starting_structure": "a measured one from the Crystallography Open Database"}, "values": {"band_gap_by_HISS_in_eV": 3.71, "excess_of_the_least_direct_gap_over_the_band_gap_by_HISS_in_eV": 0.02}, "notes_on_the_results": {"notes": ["Band gap (HISS): 3.71 eV, indirect, from a point near k = (0.23, 0, −0.39) to a point near k = (0.15, 0, −0.16). At their nearest, the two edges' k-points lie 0.18 Å⁻¹ apart. The least direct gap is 3.73 eV, at a point near k = (0.15, 0, −0.16). r²SCAN+rVV10's own gap is 2.81 eV, and direct. Here k is in the reciprocal axes of the conventional cell."]}, "run_times": {"this_calculation": ["HISS single point with band energies (88 atoms, 3 k-points, bands at 3 k-points): 76 min on 32 vCPUs (AMD EPYC)."]}}